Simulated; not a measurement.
{"formula": "Fe2InO4", "space_group": "P2/c", "property": "surface energy and band edges", "of": {"face": "(0 0 1)", "termination": "half a plane of In, with O at 0.81 Å beneath it as cut"}, "method": {"name": "r²SCAN on a slab, with HSE06 for the band edges that are marked so", "program": "dft", "known_error": "Magnets with a gap are untested, and on ten faces of other crystals ionisation energies were on average 0.8 eV too low in r²SCAN and 0.4 eV off in HSE06, and up to 1.7 and 1.1 too low."}, "notes": ["The slab was started in the crystal's magnetic order, and no other was tried at the face.", "The band edges are the crystal's own, and leave out the face's states in the gap.", "The moments are sizes, for each element's outermost atoms, however deep those lie. Each is within a sphere whose radius is about 0.4 of its atom's shortest bond, so a change in that bond at the face changes the value by that alone.", "The cut leaves half of one plane on each side, and a face that ends in a whole plane can have very different values.", "The cut breaks 10.2 In–O (2.19 to 2.21 Å) and 6.8 Fe–O (1.96 Å) bonds per nm², for the two new faces together.", "The slab's atoms weren't shaken in DFT, so any distortion that orders the orbitals at the face may have been missed. In our tests with a U on six faces whose ions have a choice of orbitals, shaking lowered two surface energies, by 12 and 23%.", "The slab is bare and stoichiometric. A learned potential (PET-OMat) chose its cut and starting positions, from which r²SCAN relaxed it, with its middle held. A reconstruction may have been missed.", "The remaining notes are on the crystal's structure and ground state.", "The crystal's structure is within 0.1 Å of space group C2/m.", "r²SCAN can choose the wrong magnetic order, or give one to a crystal that really has none.", "r²SCAN puts the magnetic metals Cr, Fe and Co too low in energy beside many of their compounds, so this crystal's energy above the hull may be too high."], "caution": "Some of these results are doubtful; see the notes after them.", "values": {"surface_energy_J_per_m2": null, "ionisation_energy_eV": 5.04, "electron_affinity_eV": 4.73, "ionisation_energy_hse06_eV": 5.78, "electron_affinity_hse06_eV": 4.73, "gap_at_face_eV": 0.2, "empty_surface_states_below_conduction_bottom_eV": 0.11, "tensile_surface_stress_averaged_over_directions_N_per_m": 0.0, "outer_atoms_move_out_from_slab_middle_A": {"In": 0.22}, "moment_within_spheres_of_topmost_atoms_μB": {"Fe": {"least": 2.49, "greatest": 3.27}}, "their_moment_within_spheres_in_the_crystal_μB": {"Fe": 3.51}}, "structure": {"cell": {"a": 8.701, "b": 3.394, "c": 5.735, "beta": 103.06}, "sites": [["Fe", "4g", 0.3596, 0.2457, 0.0477], ["In", "2e", 0, 0.2509, 0.25], ["O", "4g", 0.1241, 0.2489, 0.9586], ["O", "4g", 0.3829, 0.2572, 0.3955]], "relaxed_in": "r²SCAN", "starting_structure": "a calculated one from the Materials Project", "slab": {"atoms": 84, "thickness_A": 16.8, "surface_cell": {"a": 6.79, "b": 9.34, "gamma": 68.7}}}, "ground_state": {"method": "r²SCAN", "program": "dft", "energy_above_hull_meV_per_atom": 42, "magnetic_order": "antiferromagnetic"}, "notes_on_the_results": {"notes": ["Relaxed in a learned potential, the crystal would itself distort in this face's cell. That may have lowered the surface energy by up to 0.13 J/m², so it isn't given as a value. The slab's free planes may have distorted too, so its other values are less sure.", "The surface stress isn't converged with thickness: a thinner slab gives 0.5 N/m.", "In r²SCAN+U (U = 2.5 eV on Fe) the crystal is a metal. Here it's relaxed and cut without the U, which our slabs keep only for closed shells, or for magnets with a clear gap. The slab's d or f electrons may still have settled in other orbitals than the crystal's, which isn't checked directly.", "The remaining notes are on the crystal's structure and ground state.", "The crystal's relaxation began in space group R-3m with 7 atoms in the primitive cell, and didn't keep that symmetry.", "Without a U, the gap in r²SCAN of a compound with moments on an open d shell can be several times too narrow."]}, "run_times": {"this_property": ["The learned potential PET-OMat, first guess at the structure, which DFT may not use (28 atoms): 13 s on 4 vCPUs (AMD EPYC).", "The learned potential PET-OMat, screening and relaxations of candidate slabs, 6 runs: from 8 s (at most 96 atoms) to 4.0 min (at most 200 atoms, 9 faces) on 16 vCPUs, summing to 10 min.", "r²SCAN relaxation in a fixed cell, 7 runs (spin-polarised, cell with vacuum): from 3.7 min (84 atoms, 16 k-points, 7 steps) to 14 min (140 atoms, 18 k-points, 7 steps) on 16 vCPUs (AMD EPYC), summing to 46 min.", "r²SCAN relaxation in a fixed cell (168 atoms, 18 k-points, spin-polarised, cell with vacuum, 9 steps): 11 min on 32 vCPUs (AMD EPYC).", "r²SCAN single point, 11 runs (spin-polarised): from 22 s (28 atoms, 105 k-points) to 19 min (140 atoms, 40 k-points, cell with vacuum) on 16 vCPUs (AMD EPYC), summing to 55 min.", "r²SCAN single point (168 atoms, 32 k-points, spin-polarised, cell with vacuum): 14 min on 32 vCPUs (AMD EPYC).", "r²SCAN single point with band energies, 4 runs (spin-polarised): from 8 s (28 atoms, 30 k-points, bands at 1 k-point) to 20 min (140 atoms, 40 k-points, bands at 17 k-points, cell with vacuum) on 16 vCPUs (AMD EPYC), summing to 24 min.", "r²SCAN single point with band energies (168 atoms, 32 k-points, bands at 17 k-points, spin-polarised, cell with vacuum): 14 min on 32 vCPUs (AMD EPYC).", "HSE06 single point with band energies (28 atoms, 30 k-points, bands at 2 k-points, spin-polarised): 51 s on 16 vCPUs (AMD EPYC).", "HSE06 single point, 2 runs (6 k-points, spin-polarised, cell with vacuum): 9.2 min (84 atoms) and 38 min (112 atoms) on 32 vCPUs (AMD EPYC).", "HSE06 single point (56 atoms, 9 k-points, spin-polarised, cell with vacuum): 16 min on 16 vCPUs (AMD EPYC).", "Together these used 87 vCPU-hours.", "These runs were for 3 cuts of its faces together."]}}